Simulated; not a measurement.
{"formula": "ZnSnAs2", "space_group": "I-42d", "property": "pair of antisites", "of": {"defect": "Sn and Zn on each other's sites", "charge": 0}, "method": {"name": "r²SCAN+rVV10 supercell, relaxed in a fixed cell", "program": "dft", "known_error": "It wasn't checked against measurement; in seven tests a larger cell changed it by up to 0.34 eV, and may change it by more where the two atoms aren't neighbours or leave their sites."}, "notes": ["Two nearby atoms of unlike elements, from among As, Sn and Zn, were exchanged in a supercell of 64 atoms that repeats every 11.7 Å, and all atoms were relaxed in the fixed cell.", "Only the neutral defect was calculated, though in a crystal with a gap a charged one may cost less.", "The values leave out spin–orbit coupling.", "The remaining notes are on the crystal's structure and ground state.", "The ground state's two gaps alone don't show whether spin–orbit coupling has inverted the bands.", "With spin–orbit coupling a gap in r²SCAN+rVV10 is usually too narrow, unless the bands are inverted, so it needn't be nearer the real one than the gap without."], "caution": "The crystal's structure or ground state is in some doubt; see the notes after the results.", "structure": {"cell": {"a": 5.838, "c": 11.718}, "sites": [["Zn", "4a", 0, 0, 0], ["Sn", "4b", 0, 0, 0.5], ["As", "8d", 0.2261, 0.25, 0.125]], "relaxed_in": "r²SCAN+rVV10", "starting_structure": "a measured one from the Crystallography Open Database"}, "values": {"energy_to_exchange_two_nearby_atoms_eV": 0.66}, "ground_state": {"method": "r²SCAN+rVV10", "program": "dft", "energy_above_hull_meV_per_atom": 0, "magnetic_order": "none"}, "notes_on_the_results": {"notes": ["The cheapest pair is Sn–Zn (4.13 Å), whose exchange takes 0.66 eV.", "The mean distance to the atoms that were nearest to each site goes from 2.61 to 2.45 Å with Zn on Sn's site (4 As) and from 2.45 to 2.62 Å with Sn on Zn's site (4 As).", "The crystal's gap in r²SCAN+rVV10 is 0.38 eV, and the swap leaves no level deep in it, and no free electrons or holes.", "A learned potential (PET-OMat) gave DFT its first guesses, and found no other low minimum by pushing the atoms around this pair, leaving aside any in which it goes back. Also relaxed: As–Sn (2.61 Å), 1.17 eV higher. A further pair was relaxed only with that potential, which puts As–Zn (2.45 Å) higher, though it can misrank them.", "The remaining notes are on the crystal's structure and ground state.", "In r²SCAN+rVV10, a gap as narrow as this crystal's is often half the real one, or less."]}, "run_times": {"this_property": ["The learned potential PET-OMat, relaxations of a supercell with an antisite pair (64 atoms, 3 defect positions): 20 s on 16 vCPUs (Intel Xeon).", "r²SCAN+rVV10 relaxation in a fixed cell, 3 runs (64 atoms, 9 k-points): from 59 s (4 steps) to 75 s (5 steps) on 16 vCPUs (AMD EPYC), summing to 3.3 min.", "r²SCAN+rVV10 single point, 5 runs (64 atoms): from 71 s (9 k-points, spin-polarised) to 96 s (32 k-points) on 16 vCPUs (AMD EPYC), summing to 7.0 min.", "r²SCAN+rVV10 single point (8 atoms, 72 k-points): 8 s on 4 vCPUs (AMD EPYC).", "Together these used 2.9 vCPU-hours.", "Its runs, timed or not, include those on the perfect crystal."]}}